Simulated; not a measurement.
{"step": "a step that breaks Si171–H237 and forms N138–H237, which the search gave in place of Si–H–Si → Si–Si + H on a nearby anion, in a cell of charge +1", "site": "a vacancy of O", "place": "4.7 Å into the amorphous Si₄O₅N₂ from interface 1, Si(001) under Si₄O₅N₂", "stack": "Si₄O₅N₂ on Si(001)", "model": "The clean cell has 236 atoms and is 11.5 × 11.5 Å in the plane. It repeats 18 Å of Si and 11 Å of amorphous Si₄O₅N₂, with no vacuum. In the plane the Si has r²SCAN's lattice constant (a = 5.444 Å). The film is one small, fully bonded network of about 2.4 g/cm³, which stands in for the glass. The channel's atoms with one, two and three bonds to O or N number 4, 4 and 1 at interface 1, and 4, 5 and 3 at interface 2. The cell is one of 48 networks that were annealed by switching bonds under a model of springs, with six H atoms on chosen sorts of site. The learned potential PET-MAD relaxed the lowest, and r²SCAN chose among eight for a low energy, a clean gap, a small field in the channel and a usual density. The cell was aged until 47 anneals and pushes with PET-MAD proposed nothing that r²SCAN put 0.01 eV lower. r²SCAN then relaxed its atoms and its period. A real interface has many local structures, and this is only one.", "method": "Plane-wave PAW DFT in our DFT code, with waves that fade out about a cutoff of 510 eV and end at 561, the one k-point (¼, ¼, ¼) and 0.01 eV of Gaussian smearing. A model of springs sketched routes for this step, with its possible partners and the sides from which they meet. PET-MAD and another learned potential followed those, and proposed 8 routes. The meta-GGA r²SCAN took a single point at each one's top, and relaxed the ends of each, with all atoms free in a fixed lattice. It ran a climbing-image nudged elastic band of five inner images on 2 of them, and the one with about the lowest top is given, with a preference for the named bonds and for low ends. The screened hybrid HSE06 then relaxed that route's ends and band again. The values in the double range-separated hybrid HISS are single points on HSE06's structures. A charge's periodic images are removed by this study's own solution of Komsa and Pasquarello's model for layered dielectrics. A band edge is the bulk's in the same functional, lined up by the potential in its layer. Every functional's start, top and end were solved with a search for lower electronic states. This is one step at one site of one model, and another mechanism can be lower. The energies have no vibrations, tunnelling or temperature.", "known_errors": "Against 10 measured activation energies of H₂'s reaction with dangling bonds and of the H's loss, with zero-point terms, HSE06 was 0.35 eV off on average (16% of their size). That missed our marks, but beat predicting no change between like cases. The others' mean misses were: HISS 0.36 eV (17%), r²SCAN 0.39 eV (18%). At the Si and Ge of a channel, its barriers counted from H₂ in the gas were on average 0.33 eV too low (21%), and its energies to free an H atom 0.48 eV too high (18%). Some of the measured barriers count from H₂ dissolved in the oxide, which could move that first error by 0.1 eV (6%) either way. Those are all in Si, SiGe, SiC or SiO₂, and no other material's, passivant's or step's energy was checked. In 162 cases drawn at random, a wider search from another seed found a top over 0.1 eV lower in r²SCAN for 11, by up to 1.05 eV (65% of its barrier). In 124 cases, VASP's r²SCAN barrier on the same structures differed by 0.01 eV on average (0.9%).", "notes": ["The path was begun for the named step, so a more direct one between these ends can be much lower.", "In HSE06 and r²SCAN the step between the relaxed ends differs from its name, as Si155–H237 is parted at both ends and Si155–Si171 is parted at both ends.", "In HSE06 and r²SCAN H237 starts on Si171 alone, and not midway in a bond.", "In r²SCAN another route's end, with the products placed otherwise, lies 0.28 eV under this one's, so the barrier from there is that much higher."], "conventions": "The reaction energy is the end's less the start's. Each is this route's own local minimum, with the reactants or the products side by side, and their lowest form can lie well under it. Atoms keep their numbers in the clean stack, but for added ones and the site's own H, which follow those, and z runs across the layers. Each near atom is given in one periodic image, so a bond may cross the cell's edge. An IAO charge is an atom's charge in our DFT code's intrinsic atomic orbitals. This thin cell's gap is wider than the bulk's, so it can hold a carrier on atoms that it would leave in a thick layer.", "bonds_in_HSE06": {"broken": ["Si171–H237"], "formed": ["N138–H237"]}, "barrier_eV": {"HSE06": 3.0, "HISS": 3.41, "r²SCAN": 2.87}, "reverse_barrier_eV": {"HSE06": 1.14, "HISS": 1.21, "r²SCAN": 1.02}, "reaction_energy_eV": {"HSE06": 1.86, "HISS": 2.2, "r²SCAN": 1.86}, "agreement_of_the_functionals": {"spread_of_the_barrier": "0.54 eV, or 18% of HSE06's barrier", "all_give_the_reaction_energy_one_sign": true}, "paths": {"HSE06": {"distance_along_it_angstrom": [0.0, 0.59, 1.27, 1.88, 2.53, 3.28, 3.96], "uncorrected_energy_eV": [0.0, 0.04, 0.27, 1.24, 3.01, 1.97, 1.87], "lengths_angstrom": {"N138–H237": [2.8, 2.74, 2.56, 2.09, 1.37, 1.03, 1.03], "Si155–Si171": [4.32, 4.19, 3.87, 3.45, 3.27, 3.02, 2.87], "Si155–H237": [3.1, 2.94, 2.57, 1.95, 1.76, 2.14, 2.22], "Si171–H237": [1.47, 1.47, 1.49, 1.81, 2.37, 2.94, 3.09]}}, "r²SCAN": {"distance_along_it_angstrom": [0.0, 0.84, 1.58, 2.47, 2.99, 3.52, 3.94], "uncorrected_energy_eV": [0.0, 0.1, 0.65, 2.88, 2.13, 1.88, 1.86], "lengths_angstrom": {"N138–H237": [2.77, 2.65, 2.31, 1.36, 1.03, 1.03, 1.03], "Si155–Si171": [4.3, 4.06, 3.54, 3.28, 3.12, 2.94, 2.87], "Si155–H237": [3.07, 2.77, 2.09, 1.75, 2.02, 2.21, 2.23], "Si171–H237": [1.47, 1.48, 1.64, 2.39, 2.78, 3.04, 3.07]}}}, "hydrogen's_vibrations_in_r²SCAN": {"moving_atoms_with_all_others_held": ["H237"], "harmonic_modes_per_cm": {"start": [811, 819, 2270], "top": ["1417i", 1025, 1521], "end": [1085, 1162, 3233]}, "zero_point_energy_to_add_eV": {"barrier": {"H": -0.084, "D": -0.059}, "reverse_barrier": {"H": -0.182, "D": -0.129}, "reaction_energy": {"H": 0.098, "D": 0.069}}}, "rates": {"about": "Estimates as (kT/h) exp(−barrier/kT), with any zero-point term above, and with no entropy or tunnelling. They are for atoms that already lie as at that end, so the supply of a reactant isn't in them. A barrier under 0.15 eV has none, nor has a path with no top between its ends, or an end that is held or that lies over a dip. The isotope ratio is from the harmonic partition functions of the modes above. An error of 0.1 eV is a factor of 18 at 125 °C, and of 6 at 400 °C.", "forward at 125 °C": {"log10_per_second": {"HSE06": -24.0, "HISS": -29.2, "r²SCAN": -22.3}, "spread_in_decades": 6.9, "rate_over_that_with_D_for_every_moving_H": 2.2}, "forward at 400 °C": {"log10_per_second": {"HSE06": -8.7, "HISS": -11.8, "r²SCAN": -7.7}, "spread_in_decades": 4.1, "rate_over_that_with_D_for_every_moving_H": 1.8}, "reverse at 125 °C": {"log10_per_second": {"HSE06": 0.8, "HISS": -0.1, "r²SCAN": 2.3}, "spread_in_decades": 2.4, "rate_over_that_with_D_for_every_moving_H": 4.8}, "reverse at 400 °C": {"log10_per_second": {"HSE06": 6.0, "HISS": 5.5, "r²SCAN": 6.9}, "spread_in_decades": 1.4, "rate_over_that_with_D_for_every_moving_H": 2.6}}, "electrons_in_HSE06": {"gap of Si, eV": 1.13, "start": {"iao_charges": {"H237": -0.19, "Si171": 1.48, "Si155": 1.81, "N138": -1.12}}, "top": {"iao_charges": {"H237": 0.17, "Si171": 1.34, "Si155": 1.54, "N138": -1.08}, "localised orbitals over the valence edge of Si": [{"eV": 1.02, "spin": "both", "filling": 0.0, "largest_shares": {"Si155": 0.3, "Si171": 0.22, "H237": 0.13, "O209": 0.05}}]}, "end": {"iao_charges": {"H237": 0.35, "Si171": 1.35, "Si155": 1.27, "N138": -0.97}, "localised orbitals over the valence edge of Si": [{"eV": 1.63, "spin": "both", "filling": 0.0, "largest_shares": {"Si171": 0.12, "Si155": 0.1, "O203": 0.02, "O209": 0.02}}]}}, "ends_in_HSE06": {"start": [{"atom": "H237", "bonds_angstrom": {"Si171": 1.468}}, {"atom": "Si171", "bonds_angstrom": {"H237": 1.468, "O203": 1.609, "O185": 1.614, "N129": 1.72}, "bond_angles_degrees": [108.2, 108.3, 108.9, 109.6, 109.9, 111.9]}, {"atom": "Si155", "bonds_angstrom": {"O200": 1.551, "O209": 1.557, "N138": 1.64}, "bond_angles_degrees": [116.3, 119.0, 124.6]}, {"atom": "N138", "bonds_angstrom": {"Si155": 1.64, "Si166": 1.749, "Si164": 1.753}, "bond_angles_degrees": [113.2, 118.5, 126.6]}], "end": [{"atom": "H237", "bonds_angstrom": {"N138": 1.026}}, {"atom": "Si171", "bonds_angstrom": {"O185": 1.607, "O203": 1.647, "N129": 1.718}, "bond_angles_degrees": [103.2, 103.3, 113.2]}, {"atom": "Si155", "bonds_angstrom": {"O200": 1.607, "O209": 1.636, "N138": 1.891}, "bond_angles_degrees": [101.6, 103.5, 110.7]}, {"atom": "N138", "bonds_angstrom": {"H237": 1.026, "Si166": 1.796, "Si164": 1.845, "Si155": 1.891}, "bond_angles_degrees": [93.7, 94.6, 98.2, 112.0, 118.9, 126.3]}]}, "near_atoms_in_HSE06_angstrom": {"start": {"H237": [-0.57, 0.18, -0.98], "N138": [0.27, 0.06, 1.69], "Si155": [0.57, 1.66, 1.49], "Si171": [-0.9, 0.46, -2.38], "O204": [-1.3, -1.71, 0.65], "Si164": [-1.29, -0.69, 1.91], "Si166": [1.61, -0.99, 2.1], "O209": [2.03, 2.14, 1.22], "O200": [-0.53, 2.76, 1.47], "O194": [2.61, -1.41, 0.9], "O229": [-2.35, 0.51, 2.0], "O203": [-1.97, -0.62, -2.91], "N129": [0.49, 0.4, -3.4], "O185": [-1.57, 1.92, -2.46], "Si173": [-1.21, -3.31, 0.29], "H148": [2.22, 2.61, -1.19], "O206": [0.69, -2.46, -2.75], "O195": [2.33, -0.04, 3.18], "O208": [1.16, -2.35, 2.79], "O214": [-1.29, -1.49, 3.3], "Si169": [1.14, -1.2, -3.77], "Si152": [-1.78, 3.84, 1.62], "Si183": [3.13, 3.32, 1.57], "Si118": [1.14, 1.93, -4.07], "Si157": [-1.37, 3.25, -3.37], "Si165": [-3.0, -0.64, -4.18]}, "top, those over 0.1 Å from the start": {"H237": [0.0, 0.0, 0.0], "N138": [0.21, -0.08, 1.35], "Si155": [0.39, 1.55, 0.74], "Si171": [-0.75, 0.58, -2.17], "O204": [-1.47, -1.78, 0.6], "Si164": [-1.37, -0.77, 1.86], "Si166": [1.56, -1.05, 1.98], "O209": [1.88, 2.06, 1.0], "O200": [-0.65, 2.64, 1.18], "O194": [2.59, -1.47, 0.81], "O203": [-1.85, -0.51, -2.67], "N129": [0.56, 0.44, -3.27], "O185": [-1.48, 2.01, -2.3], "Si173": [-1.28, -3.39, 0.28], "H148": [2.23, 2.59, -1.3], "O195": [2.23, -0.08, 3.06], "O208": [1.13, -2.41, 2.71], "Si183": [2.98, 3.19, 1.5], "Si157": [-1.32, 3.3, -3.29], "Si165": [-2.84, -0.61, -4.01]}, "end, those over 0.1 Å from the start": {"H237": [0.17, -0.76, 0.41], "N138": [0.22, -0.22, 1.28], "Si155": [0.32, 1.46, 0.42], "Si171": [-0.72, 0.71, -2.15], "O204": [-1.55, -1.8, 0.6], "Si164": [-1.42, -0.82, 1.88], "Si166": [1.58, -1.1, 2.06], "O209": [1.79, 1.99, 0.91], "O200": [-0.7, 2.5, 1.08], "O194": [2.58, -1.51, 0.85], "O229": [-2.4, 0.42, 2.05], "O203": [-1.81, -0.43, -2.61], "N129": [0.57, 0.5, -3.27], "O185": [-1.52, 2.09, -2.36], "Si173": [-1.31, -3.41, 0.29], "H148": [2.23, 2.58, -1.36], "O195": [2.21, -0.1, 3.11], "O208": [1.16, -2.47, 2.78], "O214": [-1.27, -1.62, 3.24], "Si169": [1.17, -1.13, -3.7], "Si152": [-1.74, 3.68, 1.51], "Si183": [2.89, 3.08, 1.47], "Si118": [1.2, 2.01, -4.03], "Si157": [-1.31, 3.38, -3.33], "Si165": [-2.8, -0.56, -3.97]}}, "other_routes_in_r²SCAN": ["Its top lies 0.08 eV over the given one's, and in it Si155–H237 doesn't change as named and Si155–Si171 doesn't change as named."], "run_times": ["r²SCAN relaxation in our DFT code (236 atoms): 60 s on 16 vCPUs (AMD EPYC).", "r²SCAN single point with a search for lower states in our DFT code, 4 runs (236 atoms): 93 to 314 s each on 16 vCPUs (AMD EPYC, AMD EPYC 9755, Intel Xeon).", "sketches of the reaction's routes from a model of springs: 5 s on 2 vCPUs (AMD EPYC).", "searches for saddles and their ends with a learned potential, and not DFT (236 atoms): 17 s on one shared H100.", "r²SCAN single point in our DFT code, 8 runs (236 atoms): 29 to 75 s each on 16 vCPUs (AMD EPYC, Intel Xeon).", "r²SCAN relaxation of a reaction's end in our DFT code, 15 runs (236 atoms): 75 to 211 s each on 16 vCPUs (AMD EPYC, AMD EPYC 9755, Intel Xeon).", "search of the reaction's routes with the learned potential PET-MAD (236 atoms): 1,122 s on 16 vCPUs (AMD EPYC).", "r²SCAN elastic band in our DFT code, 2 runs (236 atoms): 547 to 780 s each on 16 vCPUs (AMD EPYC, Intel Xeon).", "HSE06 relaxation in our DFT code (236 atoms): 245 s on 16 vCPUs (AMD EPYC).", "HSE06 single point with a search for lower states in our DFT code (236 atoms): 29 s on one H200.", "HSE06 relaxation of a reaction's end in our DFT code, 2 runs (236 atoms): 14 to 16 s each on one H100.", "HSE06 elastic band in our DFT code (236 atoms): 78 s on one H100.", "HSE06 single point with a search for lower states in our DFT code, 3 runs (236 atoms): 29 to 33 s each on one H100.", "HISS single point with a search for lower states in our DFT code, 3 runs (236 atoms): 48 to 83 s each on one H100.", "HISS single point with a search for lower states in our DFT code (236 atoms): 48 s on one H200.", "r²SCAN displacements of hydrogen in our DFT code, 3 runs (236 atoms): 229 to 350 s each on 16 vCPUs (Intel Xeon)."]}